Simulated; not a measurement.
{"formula": "BaRuO3", "space_group": "P6_3/mmc", "property": "relaxed structure and formation energy", "method": {"name": "r²SCAN", "program": "dft", "known_error": "On oxides and halides in our tests, it missed measured formation enthalpies by 0.07 eV per atom and volumes by 1% on average. Its competing phases and elements may have used any of our builds. Put on one zero, their energies agreed within 0.13 meV per atom in nine of ten, but about one magnetic run in fifty ended in another state."}, "notes": ["A learned potential took the relaxation's first steps, and DFT finished it. No distortion of lower symmetry was looked for, except any that an order of spins or orbitals brings, so the crystal may be unstable against one.", "The hull is built from a list of measured and predicted phases of these elements, in the same method. Most of those were relaxed by a learned potential and then loosely by DFT, which in a few left the potential's cell as it was.", "In our tests the cohesive energies of 22 transition metals missed by 0.4 eV per atom on average, and a compound carries its elements' errors in proportion.", "The states at the Fermi level are averaged over about 0.1 eV.", "A label such as Ba1 counts that element's sites, in the structure's order.", "The measured crystal that matches it was made under high pressure, and may be only metastable at normal pressure.", "The formation energy is relative to bcc Ba, hcp Ru and O₂ molecules.", "Without a U, r²SCAN can turn an insulating oxide or halide with moments into a metal.", "The calculation leaves out spin–orbit coupling, which is strong on Ru, and can change or remove the moments, and with them the order and any gap.", "r²SCAN can give a metal moments that are too large, or that the real one lacks, and can choose the wrong order."], "caution": "Some of these results are doubtful; see the notes after them.", "structure": {"cell": {"a": 5.744, "c": 14.124}, "sites": [["Ba", "2b", 0, 0, 0.25], ["Ba", "4f", "1/3", "2/3", 0.0906], ["Ru", "2a", 0, 0, 0], ["Ru", "4f", "1/3", "2/3", 0.6564], ["O", "6h", 0.5148, 0.0296, 0.25], ["O", "12k", 0.1645, 0.329, 0.5801]], "relaxed_in": "r²SCAN", "before_relaxation": {"source": "a measured one from the Crystallography Open Database", "space_group": "P6_3/mmc", "cell": {"a": 5.713, "c": 14.05}, "sites": [["Ba", "2b", 0, 0, 0.25], ["Ba", "4f", "1/3", "2/3", 0.0896], ["Ru", "2a", 0, 0, 0], ["Ru", "4f", "1/3", "2/3", 0.6587], ["O", "6h", 0.517, 0.034, 0.25], ["O", "12k", 0.164, 0.328, 0.578]]}}, "values": {"formation_energy_eV_per_atom": -2.045, "energy_above_hull_meV_per_atom": 0, "cohesive_energy_eV_per_atom": 5.42, "band_gap_eV": 0.0, "states_at_fermi_level_per_eV_per_atom": 0.24, "unenhanced_sommerfeld_coefficient_mJ_per_K2_per_mol_of_atoms": 0.57, "density_g_per_cm3": 7.07, "volume_Å3_per_atom": 13.45, "magnetic_order": "ferromagnetic", "kind_of_order_is_decided_in_this_method": true, "net_moment_μB_per_formula_unit": 2.0, "dimensions_of_bonding": 3, "is_polar": false, "nearest_neighbours_Å": {"Ru–O": 1.99, "Ba–O": 2.88}, "neighbours": {"Ba1": "12 O (6 at 2.88 and 6 at 2.90 Å) [BaO₁₂ anticuboctahedron]", "Ba2": "12 O (6 at 2.88, 3 at 2.89 and 3 at 2.94 Å) [BaO₁₂ cuboctahedron]", "Ru1": "6 O at 1.99 Å [RuO₆ octahedron]", "Ru2": "6 O (3 at 2.00 and 3 at 2.01 Å) [RuO₆ octahedron, angles 81 to 94°]", "O1": "2 Ru at 2.01 Å (82° apart) and 4 Ba (2 at 2.88 and 2 at 2.89 Å)", "O2": "2 Ru at 1.99 and 2.00 Å (178° apart) and 4 Ba (2 at 2.88, 1 at 2.90 and 1 at 2.94 Å)"}, "shortest_distances_of_other_pairs_Å": {"Ru–Ru": 2.65, "Ba–Ru": 3.44}, "lowest_mixture_of_other_formulas": [{"formula": "Ba4Ru3O10", "space_group": "Cmce", "share_of_atoms": 0.85, "formation_energy_eV_per_atom": -2.164, "structure_is_from": "the Materials Project"}, {"formula": "RuO2", "space_group": "P4_2/mnm", "share_of_atoms": 0.15, "formation_energy_eV_per_atom": -1.193, "structure_is_from": "the Materials Project"}], "energy_above_that_mixture_meV_per_atom": -27}, "measured": ["Measured at an unlisted temperature: a = 5.713 Å and c = 14.050 Å (Journal of Solid State Chemistry 182, 1524, 2009; COD 1529052). That crystal was made under high pressure. The relaxed volume is 1.6% larger. In the measured cell, the relaxed fractional coordinates put every atom within 0.04 Å of its measured place.", "Measurements find no magnetic order (quoted by Dasari et al., arXiv:1511.01371, 2015).", "The measured mean linear thermal expansion is 13.7 × 10⁻⁶/K, from 323 to 873 K, by synchrotron X-ray powder diffraction (Kayser et al., 2017).", "Measured on BaRuO3 (3C cubic perovskite, Pm-3m): saturation moment per atom 0.16 μB.", "Measured on BaRuO3 (R-3m): volume 13.78 Å³/atom (diffraction)."], "notes_on_the_results": {"notes": ["Through its 12 O, Ba1 shares faces with 6 Ba and 8 Ru, and corners with 12 Ba. Through its 12 O, Ba2 shares faces with 7 Ba and 7 Ru, and corners with 9 Ba and 3 Ru. Through its 6 O, Ru1 shares faces with 8 Ba, and corners with 6 Ru (Ru–O–Ru 178°). Through its 6 O, Ru2 shares faces with 7 Ba and 1 Ru, and corners with 3 Ba and 3 Ru (Ru–O–Ru 178°).", "Another structure of this formula, one from the Materials Project in space group R-3m, lies 3 meV per atom above the crystal, which counts as a tie, and its volume is about 3% larger.", "The relaxed crystal is itself among the listed phases, one from the Materials Project, and the Materials Project or the COD lists a sample in its space group.", "The Ru ions lie on a symmetry axis and, by a rough count from the net moment, may have their d level partly filled, and no run started from a Jahn–Teller distortion that alternates from ion to ion. So r²SCAN could have missed a gap that needs such a distortion, or an order of the orbitals or charges."]}, "run_times": {"relaxation_and_ground_state": ["The learned potential PET-MAD, first guess at the structure, which DFT may not use (30 atoms): 19 s on 4 vCPUs (AMD EPYC).", "r²SCAN single point, 2 runs (30 atoms): 12 s (108 k-points, light settings) and 27 s (32 k-points, spin-polarised) on 4 vCPUs (AMD EPYC).", "r²SCAN single point, 17 runs (spin-polarised): from 9 s (30 atoms, 108 k-points, light settings) to 44 s (60 atoms, 54 k-points, light settings) on 16 vCPUs (AMD EPYC), summing to 6.9 min.", "r²SCAN relaxation, 5 runs (30 atoms, 147 k-points, spin-polarised): from 26 s to 35 s (both of those: 6 steps) on 16 vCPUs (AMD EPYC), summing to 2.5 min.", "r²SCAN single point, 11 runs (spin-polarised, light settings): from 28 s (30 atoms, 108 k-points) to 7.8 min (60 atoms, 54 k-points) on 16 vCPUs (AMD EPYC), summing to 38 min.", "r²SCAN relaxation (30 atoms, 147 k-points, spin-polarised, 8 steps): 7.2 min on 16 vCPUs (AMD EPYC).", "r²SCAN single point with band energies, 2 runs (30 atoms, 324 k-points, spin-polarised): 37 s (bands at 8 k-points) and 43 s (bands at 71 k-points) on 16 vCPUs (AMD EPYC).", "Together these used 15 vCPU-hours."]}}